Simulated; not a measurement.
{"formula": "HfVSn4", "space_group": "I4/mcm", "property": "Bader charges", "method": {"name": "r²SCAN, with Bader's analysis of the density", "program": "our DFT code", "known_error": "In our tests on over 100 crystals, our DFT code's and VASP's mean charges of an element differed by 0.01 e in the median, and by about 0.3 e at most, in perchlorates, where our DFT code's match a calculation with all the electrons."}, "notes": ["A Bader charge is not an oxidation state: in a salt it's usually smaller, and in an alloy it also counts how the atoms share the space.", "Our own script averages the atoms' charges, and gives any maximum of the density on a bond between two like atoms of a non-metal or metalloid to those atoms.", "Electrons between the atoms, as in an electride, count as an atom's unless the density has a maximum there.", "The values leave out spin–orbit coupling.", "The remaining notes are on the crystal's structure and ground state.", "r²SCAN puts grey tin, the reference for Sn, about 0.1 eV per atom too far below white tin, the metal (against the real difference in Mehl et al., arXiv:2010.07168). So a metal's formation energy can be about 0.1 eV too high for each Sn atom, as our fit to measured intermetallics also finds, with a wide scatter. That changes its energy above the hull only where elemental Sn is a competing phase.", "r²SCAN can give a metal moments that are too large, or that the real one lacks, and can choose the wrong order."], "values": {"mean_charges_e": {"Hf": 1.17, "V": 0.61, "Sn": -0.45}, "mean_basin_volumes_Å3": {"Hf": 17.0, "V": 13.1, "Sn": 26.4}}, "structure": {"cell": {"a": 6.864, "c": 11.528}, "sites": [["Hf", "4c", 0, 0, 0], ["V", "4a", 0, 0, 0.25], ["Sn", "16l", 0.1575, 0.6575, 0.1372]], "relaxed_in": "r²SCAN", "starting_structure": "a calculated one from the Alexandria database"}, "ground_state": {"method": "r²SCAN", "program": "our DFT code", "energy_above_hull_meV_per_atom": 105, "magnetic_order": "ferromagnetic"}, "run_times": {"this_property": ["Our DFT code, r²SCAN single point with Bader charges (12 atoms, 400 k-points, spin-polarised): 62 s on 16 vCPUs (Intel Xeon)."]}}